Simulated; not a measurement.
{"formula": "Hf3Ru2Ir", "space_group": "P4/mmm", "property": "relaxed structure and formation energy", "method": {"name": "r²SCAN", "program": "dft", "known_error": "On alloys and other crystals with few anions or none in our tests, it missed measured formation enthalpies by 0.05 eV per atom and volumes by 1.5% on average. Its competing phases and elements may have used any of our builds. Put on one zero, their energies agreed within 0.13 meV per atom in nine of ten, but about one magnetic run in fifty ended in another state."}, "notes": ["A learned potential took the relaxation's first steps, and DFT finished it. No distortion of lower symmetry was looked for, except any that an order of spins or orbitals brings, so the crystal may be unstable against one.", "The values with spin–orbit coupling rest on a further run, with no atom moved. All the others leave it out.", "The hull is built from a list of measured and predicted phases of these elements, in the same method. Most of those were relaxed by a learned potential and then loosely by DFT, which in a few left the potential's cell as it was.", "In our tests the cohesive energies of 22 transition metals missed by 0.4 eV per atom on average, and a compound carries its elements' errors in proportion.", "The states at the Fermi level are averaged over about 0.1 eV.", "A label such as Hf1 counts that element's sites, in the structure's order.", "The formation energy is relative to hcp Hf, hcp Ru and fcc Ir.", "Our list of phases has no other structure of this formula, so none was compared."], "structure": {"cell": {"a": 3.264, "c": 9.59}, "sites": [["Hf", "1a", 0, 0, 0], ["Hf", "2g", 0, 0, 0.3327], ["Ru", "2h", 0.5, 0.5, 0.1676], ["Ir", "1d", 0.5, 0.5, 0.5]], "relaxed_in": "r²SCAN", "before_relaxation": {"source": "a calculated one from the Alexandria database", "space_group": "P4/mmm", "cell": {"a": 3.274, "c": 9.632}, "sites": [["Hf", "1a", 0, 0, 0], ["Hf", "2g", 0, 0, 0.3321], ["Ru", "2h", 0.5, 0.5, 0.1677], ["Ir", "1d", 0.5, 0.5, 0.5]]}}, "values": {"formation_energy_eV_per_atom": -0.89, "energy_above_hull_meV_per_atom": 37, "cohesive_energy_eV_per_atom": 7.36, "band_gap_eV": 0.0, "states_at_fermi_level_per_eV_per_atom": 0.42, "unenhanced_sommerfeld_coefficient_mJ_per_K2_per_mol_of_atoms": 0.99, "density_g_per_cm3": 15.11, "volume_Å3_per_atom": 17.03, "magnetic_order": "none", "formation_energy_with_spin_orbit_eV_per_atom": -0.898, "band_gap_with_spin_orbit_eV": 0.0, "states_at_fermi_level_with_spin_orbit_per_eV_per_atom": 0.42, "dimensions_of_bonding": 3, "is_polar": false, "nearest_neighbours_Å": {"Hf–Ru": 2.8, "Hf–Ir": 2.81}, "neighbours": {"Hf1": "8 Ru at 2.81 Å and 6 Hf (2 at 3.19 and 4 at 3.26 Å)", "Hf2": "4 Ru at 2.80 Å, 4 Ir at 2.81 Å and 6 Hf (1 at 3.19, 1 at 3.21 and 4 at 3.26 Å)", "Ru": "8 Hf (4 at 2.80 and 4 at 2.81 Å), 1 Ir at 3.19 Å and 5 Ru (1 at 3.21 and 4 at 3.26 Å)", "Ir": "8 Hf at 2.81 Å, 2 Ru at 3.19 Å and 4 Ir at 3.26 Å"}, "lowest_mixture_of_other_formulas": [{"formula": "HfRu", "space_group": "Pm-3m", "share_of_atoms": 0.667, "formation_energy_eV_per_atom": -0.864, "structure_is_from": "the Materials Project"}, {"formula": "HfIr", "space_group": "Cmcm", "share_of_atoms": 0.333, "formation_energy_eV_per_atom": -1.053, "structure_is_by_analogy": true}], "energy_above_that_mixture_meV_per_atom": 37}, "notes_on_the_results": {"notes": ["No lower state came from starting with parallel or opposed spins."]}, "run_times": {"relaxation_and_ground_state": ["The learned potential PET-MAD, first guess at the structure, which DFT may not use (6 atoms): 18 s on 4 vCPUs (Intel Xeon).", "r²SCAN single point, 12 runs: from 9 s (6 atoms, 324 k-points, light settings) to 68 s (12 atoms, 200 k-points, spin-polarised, light settings) on 4 vCPUs, summing to 4.7 min.", "r²SCAN relaxation (6 atoms, 384 k-points, 6 steps): 22 s on 4 vCPUs (Intel Xeon).", "r²SCAN relaxation (6 atoms, 864 k-points, 5 steps): 13 s on 16 vCPUs (AMD EPYC).", "r²SCAN single point with band energies (6 atoms, 432 k-points, bands at 205 k-points): 21 s on 4 vCPUs (AMD EPYC).", "r²SCAN single point with density of states (6 atoms, 243 k-points, 1,944-point k-mesh for the density of states): 15 s on 4 vCPUs (AMD EPYC).", "r²SCAN+SOC single point with density of states (6 atoms, 243 k-points, 1,944-point k-mesh for the density of states): 23 s on 16 vCPUs (AMD EPYC).", "Together these used 33 vCPU-minutes."]}}